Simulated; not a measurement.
{"material": "amorphous Si₁O₁.₄₅N₀.₃₆ on InGaSb₂", "family": "amorphous insulators on silicon, germanium and other cubic channels", "design": {"channel": "InGaSb2", "host": "Si", "guest": "Si", "share": 0.1, "nitrogen": 0.2}, "what": "one periodic stack of amorphous Si₁O₁.₄₅N₀.₃₆ and InGaSb₂(001), with two interfaces", "formula": "Ga24In24N28O108Sb40Si69", "method": "A stack is periodic, with two abrupt interfaces on InGaSb₂(001), and has no native oxide, interlayer, hydrogen or fixed charge. Both of the channel's faces end in Ga and In. The insulator has just enough extra anions to take the electrons of the faces' cut bonds. The channel is an unstrained, ordered cell of eight atoms, and not a random alloy. The insulator was melted and quenched between the faces by the learned potential PET-MAD, with every mass set to 25 u, under restraints that keep the channel whole, its back bonds free of anions, the anions apart and the film unpolarised. Then r²SCAN relaxed it for up to about eight steps at one k-point, with the channel's inner planes held, and lined up the two sides by the potentials at their atoms. The insulator's edges are medians over 6 cells of the glass alone, which PET-MAD quenched and r²SCAN relaxed. They are from PBE0 with 1/ε∞ of exact exchange, in one snapshot of PET-MAD's zero-point and 300 K vibrations. The channel's edges are HSE06's at r²SCAN's lattice, with the valence edge raised as spin–orbit coupling raises r²SCAN's. The code is our DFT code, but for the channel's lattice and spin–orbit shift and the glass's ε∞, which are VASP's.", "check_against_measurements": {"summary": "This method failed its check, against internal photoemission from one group on 12 channels and photoemission from seven groups on silicon. Between channels, a change in the insulator's conduction edge over the channel's valence edge was 0.68 eV off (root mean square), where 0.5 was allowed and predicting no change gives 0.70. A change of insulator was 0.69 eV off for electrons, against 0.64, and 0.87 for holes, against 0.92. Without silica, both were about twice as far off as predicting no change. Against internal photoemission, the conduction edges of insulators other than silica lay 0.5 eV too low on silicon, on average, and 0.5 eV too high on germanium. Barriers for holes were 0.7 eV too high on average, and Al₂O₃'s and HfO₂'s on silicon 0.9 to 2.3 eV too high. Nine of the alloy channels weren't compared, SiGe among them. The channel's gap, which the barrier for electrons subtracts, is unchecked, as are the density, the permittivity and the bonds.", "properties": {}}, "caveats": ["The potential feels no long-range field, and it sets where the ions near the interface end up, and so the interface's dipole. Melting eight pairs again in r²SCAN moved their mean barriers by up to 0.7 eV, and the standard errors leave that out.", "A stack has a gap if r²SCAN gives it over 0.3 eV at its one k-point. The others are averaged in, and the mean is unsound if they are the majority.", "By our own rule, a cell is partly crystallised if its cations' strongest Bragg peak is over half a perfect crystal's. Glassy ones have 0.15 to 0.4 of it, and some lie between.", "The hybrid's gaps of these glasses can miss those of real films by about 2 eV either way. Silica's is 9.9 eV against a measured 8.9 (Afanas'ev and Stesmans, 2000)."], "caution": "Some of these results are doubtful; see the notes after them.", "this_stack": {"electron_barrier_ev": 3.948, "hole_barrier_ev": 3.328, "r2scan_gap_at_one_k_point_ev": 0.035}, "mean_of_all_stacks": {"electron_barrier_ev": 3.943, "hole_barrier_ev": 3.332, "percent_with_a_gap": 50.0}, "partly_crystallised": false, "strongest_bragg_peak_of_the_cations": 0.167, "mean_atom_of_the_channel_faces": {"bonds_to_insulator_anions": 1.812, "bonds_to_insulator_cations": 0.188, "bonds_along_the_face": 0.125, "share_with_under_four_bonds": 0.25}, "largest_force_left_ev_angstrom": 0.404, "quench_ps": 13.8, "structure_from_learned_potential": {"lattice_angstrom": [[12.697, 0.0, 0.0], [0.0, 12.697, 0.0], [0.0, 0.0, 34.998]], "sites_fractional": [["Ga", 0.0133, 0.0301, 0.45], ["In", 0.2462, 0.2566, 0.4341], ["Ga", 0.014, 0.4961, 0.4709], ["In", 0.2715, 0.7927, 0.4498], ["Ga", 0.4375, 0.9322, 0.4393], ["In", 0.7301, 0.2681, 0.4638], ["Ga", 0.4392, 0.4642, 0.4399], ["In", 0.7763, 0.7708, 0.4433], ["Sb", 0.0879, 0.3812, 0.4052], ["Sb", 0.3915, 0.1166, 0.4059], ["Sb", 0.1093, 0.8828, 0.4062], ["Sb", 0.373, 0.6348, 0.4047], ["Sb", 0.6081, 0.3753, 0.408], ["Sb", 0.8624, 0.1337, 0.413], ["Sb", 0.6106, 0.8704, 0.4039], ["Sb", 0.9029, 0.62, 0.4103], ["Ga", 0.9858, 0.2442, 0.3635], ["In", 0.2482, 0.9991, 0.3616], ["Ga", 0.9996, 0.7475, 0.3625], ["In", 0.2398, 0.4956, 0.3638], ["Ga", 0.5025, 0.2491, 0.3615], ["In", 0.7482, 0.0025, 0.3638], ["Ga", 0.4986, 0.7456, 0.3604], ["In", 0.7543, 0.505, 0.3657], ["Sb", 0.1164, 0.125, 0.3175], ["Sb", 0.3836, 0.375, 0.3175], ["Sb", 0.1164, 0.625, 0.3175], ["Sb", 0.3836, 0.875, 0.3175], ["Sb", 0.6164, 0.125, 0.3175], ["Sb", 0.8836, 0.375, 0.3175], ["Sb", 0.6164, 0.625, 0.3175], ["Sb", 0.8836, 0.875, 0.3175], ["Ga", 0.0, 0.0, 0.2721], ["In", 0.25, 0.25, 0.2721], ["Ga", 0.0, 0.5, 0.2721], ["In", 0.25, 0.75, 0.2721], ["Ga", 0.5, 0.0, 0.2721], ["In", 0.75, 0.25, 0.2721], ["Ga", 0.5, 0.5, 0.2721], ["In", 0.75, 0.75, 0.2721], ["Sb", 0.1164, 0.375, 0.2268], ["Sb", 0.3836, 0.125, 0.2268], ["Sb", 0.1164, 0.875, 0.2268], ["Sb", 0.3836, 0.625, 0.2268], ["Sb", 0.6164, 0.375, 0.2268], ["Sb", 0.8836, 0.125, 0.2268], ["Sb", 0.6164, 0.875, 0.2268], ["Sb", 0.8836, 0.625, 0.2268], ["Ga", 0.0, 0.25, 0.1814], ["In", 0.25, 0.0, 0.1814], ["Ga", 0.0, 0.75, 0.1814], ["In", 0.25, 0.5, 0.1814], ["Ga", 0.5, 0.25, 0.1814], ["In", 0.75, 0.0, 0.1814], ["Ga", 0.5, 0.75, 0.1814], ["In", 0.75, 0.5, 0.1814], ["Sb", 0.1164, 0.125, 0.1361], ["Sb", 0.3836, 0.375, 0.1361], ["Sb", 0.1164, 0.625, 0.1361], ["Sb", 0.3836, 0.875, 0.1361], ["Sb", 0.6164, 0.125, 0.1361], ["Sb", 0.8836, 0.375, 0.1361], ["Sb", 0.6164, 0.625, 0.1361], ["Sb", 0.8836, 0.875, 0.1361], ["Ga", 0.0064, 0.9965, 0.0919], ["In", 0.2556, 0.2438, 0.0907], ["Ga", 0.9997, 0.5017, 0.0901], ["In", 0.2691, 0.7283, 0.0914], ["Ga", 0.5064, 0.9884, 0.0898], ["In", 0.7668, 0.2358, 0.0883], ["Ga", 0.5025, 0.4987, 0.094], ["In", 0.7428, 0.758, 0.0881], ["Sb", 0.1275, 0.3786, 0.0449], ["Sb", 0.4087, 0.1332, 0.0482], ["Sb", 0.1468, 0.8828, 0.0539], ["Sb", 0.4178, 0.6256, 0.0448], ["Sb", 0.6555, 0.4059, 0.0551], ["Sb", 0.9054, 0.1109, 0.0384], ["Sb", 0.6052, 0.8665, 0.0382], ["Sb", 0.888, 0.6342, 0.0439], ["Ga", 0.0492, 0.2373, 0.9964], ["In", 0.249, 0.0388, 0.0033], ["Ga", 0.0124, 0.7777, 0.0128], ["In", 0.3014, 0.4718, 0.0075], ["Ga", 0.5354, 0.3017, 0.0113], ["In", 0.7449, 0.9947, 0.997], ["Ga", 0.5579, 0.7133, 0.9672], ["In", 0.7505, 0.5324, 0.9906], ["Si", 0.8181, 0.3554, 0.7947], ["O", 0.1269, 0.893, 0.8208], ["Si", 0.827, 0.675, 0.6814], ["Si", 0.116, 0.8815, 0.9429], ["O", 0.0081, 0.7624, 0.8581], ["N", 0.0036, 0.9276, 0.6921], ["N", 0.9733, 0.5626, 0.8736], ["O", 0.794, 0.2744, 0.8298], ["Si", 0.2851, 0.6944, 0.9562], ["Si", 0.6149, 0.3853, 0.5388], ["Si", 0.247, 0.3937, 0.4978], ["Si", 0.5785, 0.2574, 0.6092], ["O", 0.2914, 0.8625, 0.5343], ["N", 0.7661, 0.8745, 0.954], ["N", 0.702, 0.9371, 0.6067], ["O", 0.9382, 0.2929, 0.6863], ["O", 0.5309, 0.7699, 0.6146], ["O", 0.3038, 0.5674, 0.7068], ["O", 0.7257, 0.6087, 0.782], ["O", 0.4452, 0.7317, 0.7986], ["O", 0.9907, 0.6753, 0.5672], ["Si", 0.2793, 0.7311, 0.5361], ["Si", 0.5808, 0.8866, 0.6225], ["N", 0.0587, 0.7457, 0.6904], ["Si", 0.4355, 0.2524, 0.9521], ["O", 0.0073, 0.9684, 0.4968], ["N", 0.2062, 0.7014, 0.5757], ["O", 0.6058, 0.59, 0.981], ["O", 0.2151, 0.0578, 0.5154], ["O", 0.415, 0.9461, 0.6806], ["N", 0.7421, 0.9137, 0.8725], ["N", 0.6142, 0.9064, 0.6704], ["O", 0.6175, 0.2998, 0.6501], ["O", 0.1775, 0.5623, 0.7674], ["O", 0.3971, 0.3244, 0.9899], ["Si", 0.4825, 0.0323, 0.9236], ["O", 0.3482, 0.1832, 0.8361], ["Si", 0.4919, 0.715, 0.8413], ["N", 0.1122, 0.6262, 0.6306], ["Si", 0.0885, 0.855, 0.6606], ["O", 0.8404, 0.3866, 0.4731], ["Si", 0.4536, 0.2432, 0.8215], ["O", 0.1125, 0.8969, 0.8965], ["O", 0.461, 0.0779, 0.8806], ["Si", 0.5233, 0.928, 0.7064], ["Si", 0.2328, 0.3926, 0.5799], ["O", 0.3191, 0.5026, 0.8177], ["Si", 0.0716, 0.6552, 0.8649], ["O", 0.9422, 0.7665, 0.5033], ["O", 0.8616, 0.7875, 0.6635], ["O", 0.2193, 0.2629, 0.4974], ["Si", 0.8425, 0.2471, 0.8715], ["Si", 0.2788, 0.2901, 0.7212], ["O", 0.5686, 0.3592, 0.5812], ["Si", 0.0452, 0.3369, 0.9109], ["O", 0.0428, 0.8235, 0.6177], ["Si", 0.6446, 0.2159, 0.6837], ["O", 0.8786, 0.2955, 0.7605], ["Si", 0.1952, 0.532, 0.8117], ["O", 0.6638, 0.1852, 0.5865], ["N", 0.9176, 0.5489, 0.508], ["Si", 0.8703, 0.2377, 0.7195], ["O", 0.5439, 0.2137, 0.7115], ["O", 0.2952, 0.8579, 0.7815], ["O", 0.2672, 0.496, 0.6045], ["Si", 0.6962, 0.2447, 0.9512], ["Si", 0.4931, 0.5875, 0.5513], ["N", 0.5842, 0.7944, 0.9221], ["O", 0.5084, 0.1024, 0.5459], ["O", 0.4876, 0.5705, 0.5984], ["Si", 0.45, 0.4867, 0.8234], ["Si", 0.128, 0.5581, 0.9357], ["O", 0.2138, 0.3917, 0.7329], ["O", 0.2294, 0.7036, 0.4952], ["N", 0.0015, 0.8299, 0.9635], ["O", 0.9191, 0.5911, 0.6696], ["O", 0.9162, 0.9385, 0.9118], ["O", 0.7288, 0.4466, 0.5351], ["N", 0.8545, 0.7272, 0.7291], ["Si", 0.6132, 0.6379, 0.7026], ["O", 0.3338, 0.2753, 0.9242], ["O", 0.87, 0.714, 0.9195], ["Si", 0.8407, 0.3697, 0.9399], ["N", 0.5202, 0.1612, 0.7894], ["O", 0.4176, 0.7771, 0.8721], ["Si", 0.6841, 0.7272, 0.5276], ["O", 0.658, 0.9845, 0.8087], ["O", 0.3876, 0.6562, 0.5401], ["O", 0.2745, 0.2919, 0.6029], ["O", 0.4111, 0.9263, 0.927], ["O", 0.3838, 0.0915, 0.7366], ["O", 0.7592, 0.8133, 0.7946], ["Si", 0.2272, 0.0116, 0.6178], ["Si", 0.886, 0.8347, 0.9382], ["O", 0.7088, 0.6377, 0.671], ["Si", 0.0106, 0.297, 0.5662], ["Si", 0.4502, 0.0756, 0.5871], ["O", 0.2056, 0.1872, 0.7298], ["Si", 0.2341, 0.6145, 0.6119], ["O", 0.1421, 0.4625, 0.4903], ["N", 0.2342, 0.112, 0.6463], ["O", 0.5254, 0.5147, 0.7862], ["O", 0.0995, 0.531, 0.6986], ["O", 0.7083, 0.4056, 0.7798], ["O", 0.9678, 0.3192, 0.9494], ["Si", 0.2355, 0.9439, 0.8081], ["Si", 0.7342, 0.9436, 0.5583], ["O", 0.1098, 0.3827, 0.5692], ["Si", 0.0481, 0.8832, 0.8564], ["O", 0.6809, 0.7054, 0.4828], ["O", 0.9487, 0.9566, 0.8431], ["O", 0.5239, 0.4789, 0.5275], ["O", 0.1496, 0.9705, 0.5811], ["N", 0.4757, 0.3614, 0.8339], ["Si", 0.9138, 0.5925, 0.9187], ["Si", 0.0057, 0.2445, 0.6496], ["O", 0.0114, 0.5885, 0.9508], ["O", 0.1203, 0.4378, 0.9192], ["O", 0.2098, 0.794, 0.9535], ["O", 0.7272, 0.1328, 0.967], ["O", 0.1045, 0.4475, 0.8278], ["O", 0.5004, 0.9707, 0.6059], ["O", 0.1527, 0.9896, 0.9614], ["Si", 0.6289, 0.1518, 0.5432], ["O", 0.2334, 0.9679, 0.719], ["O", 0.3014, 0.9771, 0.8456], ["N", 0.8291, 0.5002, 0.9349], ["Si", 0.6759, 0.892, 0.9181], ["O", 0.5905, 0.6641, 0.5473], ["O", 0.4749, 0.839, 0.736], ["N", 0.5666, 0.28, 0.9554], ["O", 0.6026, 0.7815, 0.8396], ["O", 0.7936, 0.6861, 0.5469], ["Si", 0.3606, 0.6659, 0.6879], ["N", 0.6337, 0.2641, 0.5145], ["O", 0.6637, 0.8503, 0.539], ["Si", 0.9408, 0.8091, 0.7018], ["O", 0.7064, 0.0527, 0.5342], ["Si", 0.5586, 0.0281, 0.7847], ["O", 0.1007, 0.1423, 0.4628], ["O", 0.156, 0.6408, 0.8312], ["O", 0.8289, 0.907, 0.4687], ["N", 0.4944, 0.652, 0.6785], ["Si", 0.8592, 0.9889, 0.8746], ["Si", 0.4793, 0.6622, 0.6295], ["O", 0.6057, 0.0019, 0.9261], ["O", 0.3835, 0.2887, 0.7497], ["O", 0.0059, 0.1155, 0.6575], ["Si", 0.751, 0.7229, 0.7615], ["O", 0.3173, 0.2911, 0.6774], ["O", 0.856, 0.9192, 0.5466], ["Si", 0.6446, 0.5126, 0.7699], ["O", 0.6575, 0.1068, 0.6606], ["O", 0.7465, 0.2444, 0.708], ["O", 0.1834, 0.1923, 0.9712], ["Si", 0.912, 0.6671, 0.5312], ["O", 0.9208, 0.354, 0.5399], ["Si", 0.0458, 0.6208, 0.6729], ["O", 0.9076, 0.1145, 0.7231], ["Si", 0.9079, 0.893, 0.5049], ["Si", 0.1981, 0.5143, 0.7262], ["Si", 0.0791, 0.7181, 0.5955], ["O", 0.8551, 0.1181, 0.8737], ["O", 0.4733, 0.1829, 0.6123], ["N", 0.4098, 0.7182, 0.9487], ["Si", 0.2383, 0.2402, 0.6442], ["N", 0.3262, 0.0331, 0.5824], ["O", 0.3413, 0.6625, 0.6382], ["O", 0.2181, 0.0519, 0.7845], ["N", 0.9582, 0.2617, 0.6066], ["O", 0.487, 0.5893, 0.8506], ["O", 0.8977, 0.4459, 0.8109], ["O", 0.8279, 0.0034, 0.6679], ["Si", 0.1413, 0.1608, 0.5069], ["O", 0.2603, 0.0998, 0.9013], ["N", 0.3326, 0.3921, 0.4605], ["Si", 0.2961, 0.9005, 0.6873], ["O", 0.7664, 0.3378, 0.977], ["O", 0.1505, 0.6454, 0.902], ["O", 0.3089, 0.7751, 0.7003], ["O", 0.0591, 0.1989, 0.5386], ["Si", 0.7119, 0.9934, 0.6526], ["O", 0.2958, 0.414, 0.5397], ["O", 0.1256, 0.2431, 0.9034], ["Si", 0.2269, 0.201, 0.9267], ["Si", 0.2565, 0.0756, 0.7414], ["Si", 0.3391, 0.0839, 0.8655], ["Si", 0.4208, 0.8421, 0.7779], ["Si", 0.939, 0.0434, 0.6857], ["Si", 0.9823, 0.4494, 0.8455], ["Si", 0.6904, 0.8708, 0.8291], ["N", 0.7723, 0.284, 0.9108], ["Si", 0.4636, 0.1892, 0.7449], ["N", 0.9554, 0.3386, 0.8743], ["O", 0.467, 0.9476, 0.7982], ["Si", 0.8473, 0.4345, 0.5165], ["O", 0.6453, 0.7298, 0.7332], ["O", 0.4355, 0.1195, 0.9536], ["O", 0.5759, 0.0116, 0.7379], ["N", 0.2141, 0.8983, 0.6489], ["O", 0.623, 0.5254, 0.724], ["Si", 0.4518, 0.8077, 0.9154], ["O", 0.1243, 0.2929, 0.6551], ["N", 0.2323, 0.5769, 0.9649], ["Si", 0.2458, 0.9771, 0.55]]}, "structure_after_r2scan": {"lattice_angstrom": [[12.697, 0.0, 0.0], [0.0, 12.697, 0.0], [0.0, 0.0, 34.998]], "sites_fractional": [["Ga", 0.0045, 0.0263, 0.4515], ["In", 0.2492, 0.2554, 0.4359], ["Ga", 0.0157, 0.4964, 0.4727], ["In", 0.2625, 0.7899, 0.4511], ["Ga", 0.4284, 0.9267, 0.4422], ["In", 0.7152, 0.2607, 0.4644], ["Ga", 0.436, 0.4639, 0.4427], ["In", 0.7611, 0.7668, 0.4451], ["Sb", 0.0867, 0.3794, 0.407], ["Sb", 0.3914, 0.1147, 0.407], ["Sb", 0.1039, 0.8821, 0.4072], ["Sb", 0.3697, 0.6343, 0.4069], ["Sb", 0.6015, 0.3751, 0.4085], ["Sb", 0.8563, 0.1329, 0.4145], ["Sb", 0.6033, 0.8717, 0.4039], ["Sb", 0.8975, 0.6225, 0.4114], ["Ga", 0.982, 0.2419, 0.3645], ["In", 0.2467, 0.9971, 0.3626], ["Ga", 0.9969, 0.7461, 0.3628], ["In", 0.2389, 0.4952, 0.3645], ["Ga", 0.4995, 0.2473, 0.3619], ["In", 0.747, 0.9999, 0.3644], ["Ga", 0.4952, 0.7425, 0.3607], ["In", 0.7525, 0.5025, 0.3668], ["Sb", 0.1164, 0.125, 0.3175], ["Sb", 0.3836, 0.375, 0.3175], ["Sb", 0.1164, 0.625, 0.3175], ["Sb", 0.3836, 0.875, 0.3175], ["Sb", 0.6164, 0.125, 0.3175], ["Sb", 0.8836, 0.375, 0.3175], ["Sb", 0.6164, 0.625, 0.3175], ["Sb", 0.8836, 0.875, 0.3175], ["Ga", 0.0, 0.0, 0.2721], ["In", 0.25, 0.25, 0.2721], ["Ga", 0.0, 0.5, 0.2721], ["In", 0.25, 0.75, 0.2721], ["Ga", 0.5, 0.0, 0.2721], ["In", 0.75, 0.25, 0.2721], ["Ga", 0.5, 0.5, 0.2721], ["In", 0.75, 0.75, 0.2721], ["Sb", 0.1164, 0.375, 0.2268], ["Sb", 0.3836, 0.125, 0.2268], ["Sb", 0.1164, 0.875, 0.2268], ["Sb", 0.3836, 0.625, 0.2268], ["Sb", 0.6164, 0.375, 0.2268], ["Sb", 0.8836, 0.125, 0.2268], ["Sb", 0.6164, 0.875, 0.2268], ["Sb", 0.8836, 0.625, 0.2268], ["Ga", 0.0, 0.25, 0.1814], ["In", 0.25, 0.0, 0.1814], ["Ga", 0.0, 0.75, 0.1814], ["In", 0.25, 0.5, 0.1814], ["Ga", 0.5, 0.25, 0.1814], ["In", 0.75, 0.0, 0.1814], ["Ga", 0.5, 0.75, 0.1814], ["In", 0.75, 0.5, 0.1814], ["Sb", 0.1164, 0.125, 0.1361], ["Sb", 0.3836, 0.375, 0.1361], ["Sb", 0.1164, 0.625, 0.1361], ["Sb", 0.3836, 0.875, 0.1361], ["Sb", 0.6164, 0.125, 0.1361], ["Sb", 0.8836, 0.375, 0.1361], ["Sb", 0.6164, 0.625, 0.1361], ["Sb", 0.8836, 0.875, 0.1361], ["Ga", 0.0052, 0.9962, 0.092], ["In", 0.256, 0.2427, 0.0907], ["Ga", 0.9994, 0.5002, 0.09], ["In", 0.2713, 0.7261, 0.0912], ["Ga", 0.5088, 0.9897, 0.0919], ["In", 0.769, 0.2337, 0.0883], ["Ga", 0.503, 0.4993, 0.0938], ["In", 0.7445, 0.7561, 0.0887], ["Sb", 0.1245, 0.3743, 0.0447], ["Sb", 0.4071, 0.1267, 0.048], ["Sb", 0.1426, 0.8776, 0.0543], ["Sb", 0.421, 0.627, 0.043], ["Sb", 0.6487, 0.3976, 0.0541], ["Sb", 0.9, 0.102, 0.0371], ["Sb", 0.5988, 0.8639, 0.0421], ["Sb", 0.8821, 0.6273, 0.0428], ["Ga", 0.0467, 0.2269, 0.9987], ["In", 0.2451, 0.028, 0.0045], ["Ga", 0.0075, 0.7717, 0.0132], ["In", 0.3006, 0.4674, 0.0094], ["Ga", 0.5263, 0.289, 0.0122], ["In", 0.7365, 0.9833, 0.9963], ["Ga", 0.5348, 0.6626, 0.9502], ["In", 0.7399, 0.5183, 0.9914], ["Si", 0.8094, 0.3484, 0.795], ["O", 0.1153, 0.8787, 0.8222], ["Si", 0.8105, 0.6671, 0.6797], ["Si", 0.1051, 0.8757, 0.9438], ["O", 0.0061, 0.7486, 0.8634], ["N", 0.987, 0.9217, 0.6893], ["N", 0.9735, 0.5491, 0.8766], ["O", 0.7865, 0.2648, 0.8297], ["Si", 0.2595, 0.6769, 0.9458], ["Si", 0.6063, 0.3811, 0.5396], ["Si", 0.244, 0.39, 0.5], ["Si", 0.5662, 0.2541, 0.61], ["O", 0.2794, 0.8577, 0.5363], ["N", 0.752, 0.8581, 0.9543], ["N", 0.6858, 0.9297, 0.6077], ["O", 0.9093, 0.2866, 0.684], ["O", 0.5086, 0.766, 0.6148], ["O", 0.2876, 0.5633, 0.7084], ["O", 0.7158, 0.6032, 0.7814], ["O", 0.4301, 0.7214, 0.7966], ["O", 0.978, 0.6658, 0.5669], ["Si", 0.2679, 0.7261, 0.5369], ["Si", 0.5625, 0.8813, 0.6225], ["N", 0.0412, 0.7397, 0.6891], ["Si", 0.4268, 0.2436, 0.9525], ["O", 0.9936, 0.9651, 0.4982], ["N", 0.194, 0.6919, 0.5761], ["O", 0.5899, 0.5622, 0.9763], ["O", 0.2054, 0.0537, 0.5156], ["O", 0.3964, 0.9433, 0.682], ["N", 0.7286, 0.9005, 0.8724], ["N", 0.5952, 0.8978, 0.6707], ["O", 0.6041, 0.293, 0.6518], ["O", 0.162, 0.5596, 0.769], ["O", 0.3889, 0.3177, 0.99], ["Si", 0.4706, 0.0195, 0.9245], ["O", 0.3371, 0.1754, 0.8382], ["Si", 0.4773, 0.7086, 0.8392], ["N", 0.0972, 0.6173, 0.6306], ["Si", 0.0735, 0.8476, 0.6592], ["O", 0.8186, 0.3841, 0.471], ["Si", 0.4392, 0.2369, 0.8214], ["O", 0.1007, 0.8948, 0.8976], ["O", 0.4502, 0.0621, 0.8812], ["Si", 0.5058, 0.9213, 0.7062], ["Si", 0.2205, 0.3851, 0.5812], ["O", 0.3102, 0.4925, 0.8162], ["Si", 0.0712, 0.6422, 0.8685], ["O", 0.931, 0.7635, 0.5042], ["O", 0.8449, 0.7778, 0.6606], ["O", 0.21, 0.2608, 0.4985], ["Si", 0.8334, 0.2349, 0.8713], ["Si", 0.2599, 0.2843, 0.7232], ["O", 0.5628, 0.3573, 0.5827], ["Si", 0.0352, 0.3212, 0.9117], ["O", 0.0296, 0.8151, 0.6164], ["Si", 0.6267, 0.2063, 0.6847], ["O", 0.8671, 0.2901, 0.7599], ["Si", 0.1869, 0.5229, 0.8121], ["O", 0.6497, 0.1788, 0.5879], ["N", 0.9085, 0.5443, 0.5067], ["Si", 0.8518, 0.2299, 0.7194], ["O", 0.5228, 0.2021, 0.7111], ["O", 0.2813, 0.8514, 0.7814], ["O", 0.2537, 0.4865, 0.6072], ["Si", 0.6866, 0.2333, 0.9509], ["Si", 0.4818, 0.5821, 0.552], ["N", 0.5674, 0.7786, 0.9196], ["O", 0.4947, 0.0983, 0.5469], ["O", 0.4716, 0.5639, 0.5991], ["Si", 0.4401, 0.4789, 0.8237], ["Si", 0.1182, 0.538, 0.9398], ["O", 0.1983, 0.3878, 0.7356], ["O", 0.2171, 0.7002, 0.4961], ["N", 0.9904, 0.8237, 0.9642], ["O", 0.9033, 0.5824, 0.6697], ["O", 0.9007, 0.9288, 0.9129], ["O", 0.7207, 0.4411, 0.5356], ["N", 0.8372, 0.7239, 0.727], ["Si", 0.5975, 0.6294, 0.7026], ["O", 0.3248, 0.2649, 0.9247], ["O", 0.8613, 0.7005, 0.9213], ["Si", 0.8331, 0.3563, 0.9405], ["N", 0.5041, 0.1529, 0.7896], ["O", 0.4034, 0.7791, 0.868], ["Si", 0.6715, 0.7197, 0.5283], ["O", 0.6443, 0.9783, 0.8092], ["O", 0.3773, 0.652, 0.5405], ["O", 0.254, 0.2831, 0.6051], ["O", 0.3978, 0.9139, 0.9289], ["O", 0.3635, 0.0823, 0.7392], ["O", 0.7454, 0.8076, 0.7934], ["Si", 0.211, 0.0056, 0.6179], ["Si", 0.8742, 0.8229, 0.9389], ["O", 0.6919, 0.6291, 0.6706], ["Si", 0.9992, 0.295, 0.5637], ["Si", 0.4355, 0.0741, 0.5878], ["O", 0.1866, 0.1818, 0.7323], ["Si", 0.2191, 0.6054, 0.6123], ["O", 0.1418, 0.4642, 0.4937], ["N", 0.2122, 0.1042, 0.6475], ["O", 0.5181, 0.5071, 0.7876], ["O", 0.0828, 0.527, 0.7003], ["O", 0.6995, 0.4006, 0.7815], ["O", 0.9581, 0.3055, 0.9501], ["Si", 0.2202, 0.935, 0.8083], ["Si", 0.7209, 0.9367, 0.5592], ["O", 0.0985, 0.3789, 0.569], ["Si", 0.0375, 0.8714, 0.8579], ["O", 0.6643, 0.6967, 0.4837], ["O", 0.935, 0.9388, 0.8441], ["O", 0.5144, 0.4742, 0.5283], ["O", 0.1357, 0.9662, 0.5809], ["N", 0.4631, 0.3537, 0.8356], ["Si", 0.9064, 0.5797, 0.9203], ["Si", 0.9798, 0.2393, 0.648], ["O", 0.003, 0.5767, 0.9529], ["O", 0.1115, 0.4203, 0.9223], ["O", 0.1979, 0.7858, 0.9532], ["O", 0.7135, 0.12, 0.9665], ["O", 0.0975, 0.4379, 0.8285], ["O", 0.4843, 0.9694, 0.6075], ["O", 0.1424, 0.9818, 0.9635], ["Si", 0.6158, 0.1463, 0.5443], ["O", 0.2136, 0.9616, 0.7192], ["O", 0.287, 0.9698, 0.8455], ["N", 0.8223, 0.4872, 0.9364], ["Si", 0.6627, 0.8751, 0.918], ["O", 0.581, 0.6572, 0.5503], ["O", 0.4595, 0.8308, 0.7355], ["N", 0.5579, 0.271, 0.9563], ["O", 0.5893, 0.7721, 0.8378], ["O", 0.7823, 0.6791, 0.5466], ["Si", 0.3441, 0.6605, 0.6883], ["N", 0.6229, 0.2588, 0.5162], ["O", 0.6518, 0.8429, 0.5397], ["Si", 0.9229, 0.8036, 0.6988], ["O", 0.6918, 0.046, 0.5357], ["Si", 0.5441, 0.0199, 0.7848], ["O", 0.0916, 0.1392, 0.4633], ["O", 0.1563, 0.6291, 0.8354], ["O", 0.8115, 0.9024, 0.4716], ["N", 0.4781, 0.6444, 0.6789], ["Si", 0.8454, 0.9757, 0.8748], ["Si", 0.4623, 0.6561, 0.6299], ["O", 0.592, 0.9835, 0.9277], ["O", 0.366, 0.2801, 0.751], ["O", 0.9701, 0.1101, 0.6532], ["Si", 0.737, 0.7174, 0.7602], ["O", 0.2934, 0.2845, 0.679], ["O", 0.8436, 0.9137, 0.5485], ["Si", 0.6355, 0.5064, 0.77], ["O", 0.6413, 0.0987, 0.6611], ["O", 0.7253, 0.2304, 0.7119], ["O", 0.1772, 0.1842, 0.9726], ["Si", 0.9004, 0.6616, 0.5305], ["O", 0.9146, 0.3482, 0.5346], ["Si", 0.0296, 0.6135, 0.6726], ["O", 0.897, 0.1094, 0.7229], ["Si", 0.8945, 0.8893, 0.5063], ["Si", 0.1818, 0.5104, 0.7275], ["Si", 0.0661, 0.7087, 0.5949], ["O", 0.8443, 0.1054, 0.8733], ["O", 0.4589, 0.1818, 0.6129], ["N", 0.3874, 0.6955, 0.9387], ["Si", 0.2151, 0.233, 0.6459], ["N", 0.3106, 0.0327, 0.5836], ["O", 0.3246, 0.6561, 0.639], ["O", 0.1957, 0.0422, 0.7853], ["N", 0.9422, 0.2703, 0.6046], ["O", 0.4719, 0.5841, 0.8511], ["O", 0.8896, 0.4371, 0.8126], ["O", 0.8032, 0.9887, 0.6747], ["Si", 0.1328, 0.1578, 0.507], ["O", 0.2535, 0.0872, 0.9034], ["N", 0.3323, 0.387, 0.4638], ["Si", 0.2785, 0.8953, 0.6876], ["O", 0.7589, 0.3231, 0.9774], ["O", 0.1532, 0.6302, 0.9069], ["O", 0.292, 0.7697, 0.7006], ["O", 0.0501, 0.1935, 0.5392], ["Si", 0.6932, 0.9837, 0.6538], ["O", 0.2905, 0.404, 0.5428], ["O", 0.116, 0.2277, 0.9043], ["Si", 0.2187, 0.1898, 0.9277], ["Si", 0.2359, 0.0681, 0.7425], ["Si", 0.3284, 0.0733, 0.8662], ["Si", 0.4063, 0.8342, 0.7772], ["Si", 0.9187, 0.036, 0.685], ["Si", 0.9761, 0.4382, 0.8464], ["Si", 0.6765, 0.8625, 0.8281], ["N", 0.7646, 0.2718, 0.911], ["Si", 0.4448, 0.1797, 0.7454], ["N", 0.9474, 0.3266, 0.8749], ["O", 0.4551, 0.9366, 0.7987], ["Si", 0.8355, 0.4301, 0.5137], ["O", 0.6285, 0.7213, 0.7334], ["O", 0.4275, 0.1096, 0.9542], ["O", 0.559, 0.0036, 0.7381], ["N", 0.199, 0.8924, 0.6487], ["O", 0.61, 0.5172, 0.7244], ["Si", 0.4347, 0.7993, 0.9123], ["O", 0.0993, 0.281, 0.6569], ["N", 0.221, 0.5647, 0.968], ["Si", 0.2334, 0.9736, 0.5504]]}, "definitions": "The barrier for holes is the channel's valence edge less the insulator's, and that for electrons is the insulator's conduction edge less the channel's. By our own rule, the glass's valence edge passes over one filled level for every 20 anions, which in oxides usually puts it 0.2 to 0.7 eV under the highest, and with nitrogen can put it further. Its conduction edge passes over up to as many empty levels that are spread over fewer than ten atoms.", "notes_on_the_results": {"caveats": ["The channel has next to no gap in this calculation, and any that the real one has would lower the barrier for electrons."]}, "run_times": ["r²SCAN and HSE06 on the channel's crystal in our DFT code (8 atoms): 296 s on 16 vCPUs (Intel Xeon).", "melt, quench and vibrations of the glass with PET-MAD, 6 runs (121 atoms): 1,526 to 1,768 s each on 4 vCPUs (Intel Xeon).", "r²SCAN relaxation of the glass in our DFT code, 6 runs (121 atoms): 119 to 493 s each on 16 vCPUs (AMD EPYC, Intel Xeon).", "levels of the glass in our DFT code, once with HSE06 and twice with dielectric-dependent PBE0, 6 runs (121 atoms): 172 to 542 s each on 16 vCPUs (AMD EPYC, Intel Xeon).", "melt and quench of the insulator on the channel with PET-MAD, 10 runs (293 atoms): 607 to 1,391 s each on 16 vCPUs (AMD EPYC, Intel Xeon).", "r²SCAN relaxation of the stack in our DFT code, 10 runs (293 atoms): 270 to 1,238 s each on 16 vCPUs (AMD EPYC, Intel Xeon)."]}